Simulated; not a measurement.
{"formula": "Ti3Rh6Al", "space_group": "P2_1/m", "property": "plasma frequency and Fermi velocity", "method": {"name": "r²SCAN", "program": "The DFT code and BoltzTraP2 26.3.1", "known_error": "In our tests on 28 metals, its plasma frequencies missed the measured ones by 13% in the median and were mostly too high, most of all in the magnets Fe and FeSn, at 1.7 and 2.6 times the measured."}, "notes": ["BoltzTraP2 interpolated the bands from 4005 irreducible k-points. The sums over the Fermi surface are at 300 K, without spin–orbit coupling. The plasma frequency is Drude's, unscreened. All electrons are taken to have one mean free path λ, which isn't calculated. Correlations that make electrons heavier are left out."], "structure": {"cell": {"a": 7.374, "b": 4.367, "c": 9.447, "beta": 110.86}, "sites": [["Ti", "2e", 0.0222, 0.25, 0.3795], ["Ti", "2e", 0.2971, 0.25, 0.9874], ["Ti", "2e", 0.869, 0.25, 0.7975], ["Rh", "2e", 0.1712, 0.25, 0.673], ["Rh", "2e", 0.342, 0.25, 0.3009], ["Rh", "2e", 0.573, 0.25, 0.8643], ["Rh", "2e", 0.6506, 0.25, 0.1756], ["Rh", "2e", 0.7526, 0.25, 0.5036], ["Rh", "2e", 0.9563, 0.25, 0.0835], ["Al", "2e", 0.4547, 0.25, 0.5839]], "relaxed_in": "r²SCAN", "starting_structure": "a calculated one from the Alexandria database"}, "values": {"plasma_frequency_eV": 2.2, "rms_fermi_velocity_1e5_m_per_s": 2.18, "resistivity_times_mean_free_path_1e-16_ohm_m2": 25.0, "lowest_plasma_frequency_eV": 1.85, "highest_plasma_frequency_eV": 2.6, "resistivity_times_mean_free_path_along_best_axis_1e-16_ohm_m2": 17.9, "resistivity_times_mean_free_path_along_worst_axis_1e-16_ohm_m2": 33.0}, "ground_state": {"method": "r²SCAN", "program": "dft", "energy_above_hull_meV_per_atom": 68, "magnetic_order": "none"}, "notes_on_the_results": {"notes": ["The plasma frequency is 2.60 eV along b, 2.09 at 9° from a and 1.85 at 9° from the normal to the ab plane, with a root mean square of 2.20. On their own k-mesh, these sums have 0.56 states per eV and atom at the Fermi level.", "The resistivity times λ is 17.9 × 10⁻¹⁶ Ω m² along b, 29.6 at 4° from the normal to the bc plane and 33.0 at 4° from c, with a harmonic mean of 25.0."]}, "run_times": {"this_property": ["r²SCAN single point with band energies, 16 runs (20 atoms, 144 k-points): from 27 s (bands at 80 k-points) to 2.1 min (bands at 540 k-points) on 16 vCPUs (Intel Xeon), summing to 19 min.", "BoltzTraP2, band interpolation and Boltzmann transport, 4 runs (20 atoms, 8 bands): from 3 s (80 irreducible k-points) to 12 s (1,492 irreducible k-points) on 4 vCPUs (AMD EPYC), summing to 21 s.", "BoltzTraP2, band interpolation and Boltzmann transport (20 atoms, 8 bands, 4,005 irreducible k-points): 37 s on 32 vCPUs (Intel Xeon).", "Together these used 5.3 vCPU-hours."]}}